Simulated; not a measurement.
{"series": "A free film of tetragonal (P4₂/nmc) ZrO2 with (100) faces, 8 layers of cations thick, at its crystal's own lattice, with both faces ended alike", "what_changes": "the ending", "about": "These values are gathered from the members' own records, and the series may have further members that aren't given here. A pair of members is compared in the methods that have both. The methods disagree on it if two put it in opposite orders, each by more than any stated margin, and it's otherwise too close to tell if one is within that margin. Signs are counted likewise. A percentage is null where the mean size is within the margin. Agreement between methods doesn't show that they're right.", "quantities": [{"quantity": "the film's gap, in eV", "methods_and_checks": [{"for": ["bare"], "about": "Single points, in VASP unless another code is named, on r²SCAN+rVV10 structures that the learned potential PET-MAD searched, at 0 K with static nuclei. One-shot HSE06 is HSE06's energy and levels on r²SCAN+rVV10's orbitals, without self-consistency. The crystals' ionisation energies in HSE06, one-shot or self-consistent, against 9 from photoemission on oxides and GaN: 7% off on average (our mark is 10%), and 3 are too large in size; the changes between them are 71% off (mark 50%), and 24 of 27 go the right way. This missed our marks. A search with twice the effort, from another seed, found a lower form, by over 0.02 J/m², in 0 of 40 bare films that keep their phase. The largest gain was 0.00 J/m², or 0% of their mean surface energy. The records give the forms so found, but a film with no such start may have missed as much. One-shot gaps are wider than self-consistent ones by 10% in TiO2, 32% in CeO2, and within 5% of them in our other compounds that had both."}, {"for": ["1 × (H2O taken up) on each face", "2 × (H2O taken up) on each face", "3 × (H2O taken up) on each face", "4 × (H2O taken up) on each face", "5 × (H2O taken up) on each face", "1 × (HF taken up) on each face", "3 × (HF taken up) on each face", "1 × (HCl taken up) on each face", "3 × (HCl taken up) on each face", "1 × (NH3 taken up) on each face", "3 × (NH3 taken up) on each face", "1 × (O replaced by NH) on each face", "3 × (O replaced by NH) on each face"], "about": "Single points, in VASP unless another code is named, on r²SCAN+rVV10 structures that the learned potential PET-MAD searched, at 0 K with static nuclei. One-shot HSE06 is HSE06's energy and levels on r²SCAN+rVV10's orbitals, without self-consistency. The crystals' ionisation energies in HSE06, one-shot or self-consistent, against 9 from photoemission on oxides and GaN: 7% off on average (our mark is 10%), and 3 are too large in size; the changes between them are 71% off (mark 50%), and 24 of 27 go the right way. This missed our marks. A search with twice the effort, from another seed, found a lower form, by over 0.02 J/m², in 3 of 34 films with an ending or moved ions that keep their phase. The largest gain was 0.09 J/m², or 8% of their mean surface energy. The records give the forms so found, but a film with no such start may have missed as much. With hydrogen on the faces, the levels depend on which of several nearly tied arrangements is lowest. In 33 of our first 94 watered films with several forms, those within 0.1 eV of each other differed by over 0.5 eV in the vacuum's step, and by up to 1.9 eV, or 30% of an ionisation energy. One-shot gaps are wider than self-consistent ones by 10% in TiO2, 32% in CeO2, and within 5% of them in our other compounds that had both."}, {"for": ["1 × (O replaced by 2 F) on each face", "2 × (O replaced by 2 F) on each face", "3 × (O replaced by 2 F) on each face", "1 × (O replaced by 2 Cl) on each face", "1 × (3 O replaced by 2 N) on each face", "1 × (O added as a peroxide) on each face", "3 × (O added as a peroxide) on each face"], "about": "Single points, in VASP unless another code is named, on r²SCAN+rVV10 structures that the learned potential PET-MAD searched, at 0 K with static nuclei. One-shot HSE06 is HSE06's energy and levels on r²SCAN+rVV10's orbitals, without self-consistency. The crystals' ionisation energies in HSE06, one-shot or self-consistent, against 9 from photoemission on oxides and GaN: 7% off on average (our mark is 10%), and 3 are too large in size; the changes between them are 71% off (mark 50%), and 24 of 27 go the right way. This missed our marks. A search with twice the effort, from another seed, found a lower form, by over 0.02 J/m², in 3 of 34 films with an ending or moved ions that keep their phase. The largest gain was 0.09 J/m², or 8% of their mean surface energy. The records give the forms so found, but a film with no such start may have missed as much. One-shot gaps are wider than self-consistent ones by 10% in TiO2, 32% in CeO2, and within 5% of them in our other compounds that had both."}], "members": [{"member": "bare", "note": "It has left its phase, as it was cut.", "r²SCAN+rVV10": 4.02, "one-shot HSE06": 5.2, "HSE06": 5.1}, {"member": "1 × (H2O taken up) on each face", "note": "A film that we count as having left this phase is 0.04 J/m² lower in r²SCAN+rVV10.", "r²SCAN+rVV10": 4.47, "one-shot HSE06": 5.72}, {"member": "2 × (H2O taken up) on each face", "r²SCAN+rVV10": 4.54, "one-shot HSE06": 5.58}, {"member": "3 × (H2O taken up) on each face", "note": "A film that we count as having left this phase is 0.03 J/m² lower in r²SCAN+rVV10. Some of its molecules are on no cation, and its levels depend on how those are turned, so they aren't compared."}, {"member": "4 × (H2O taken up) on each face", "note": "Some of its molecules are on no cation, and its levels depend on how those are turned, so they aren't compared."}, {"member": "5 × (H2O taken up) on each face", "note": "A film that we count as having left this phase is 0.01 J/m² lower in r²SCAN+rVV10. Some of its molecules are on no cation, and its levels depend on how those are turned, so they aren't compared."}, {"member": "1 × (HF taken up) on each face", "r²SCAN+rVV10": 4.55, "one-shot HSE06": 5.77}, {"member": "3 × (HF taken up) on each face", "note": "A film that we count as having left this phase is 0.05 J/m² lower in r²SCAN+rVV10. It was cut through a plane of cations, which left at least one face grooved or stepped, with its outer plane only partly filled. Its layers here are equal groups of cations in order of their heights as cut, and one may span two planes. It lies on another cut of the crystal than the one that breaks the fewest bonds, on which it ended higher or left its phase. Like films may lie on either cut, and a difference between them can be mainly due to that.", "r²SCAN+rVV10": 4.75, "one-shot HSE06": 5.99}, {"member": "1 × (HCl taken up) on each face", "r²SCAN+rVV10": 4.45, "one-shot HSE06": 5.62}, {"member": "3 × (HCl taken up) on each face", "note": "Some of its molecules are on no cation, and its levels depend on how those are turned, so they aren't compared."}, {"member": "1 × (NH3 taken up) on each face", "note": "A film that we count as having left this phase is 0.14 J/m² lower in r²SCAN+rVV10. Any faces with which it leaves its phase are passed over, so its faces needn't be those that it has at other thicknesses.", "r²SCAN+rVV10": 3.92, "one-shot HSE06": 5.07}, {"member": "3 × (NH3 taken up) on each face", "note": "Some of its molecules are on no cation, and its levels depend on how those are turned, so they aren't compared."}, {"member": "1 × (O replaced by 2 F) on each face", "note": "A film that we count as having left this phase is 0.02 J/m² lower in r²SCAN+rVV10.", "r²SCAN+rVV10": 4.58, "one-shot HSE06": 5.8}, {"member": "2 × (O replaced by 2 F) on each face", "note": "A film that we count as having left this phase is 0.08 J/m² lower in r²SCAN+rVV10.", "r²SCAN+rVV10": 4.74, "one-shot HSE06": 5.97}, {"member": "3 × (O replaced by 2 F) on each face", "note": "It was cut through a plane of cations, which left at least one face grooved or stepped, with its outer plane only partly filled. Its layers here are equal groups of cations in order of their heights as cut, and one may span two planes. It lies on another cut of the crystal than the one that breaks the fewest bonds, on which it ended higher or left its phase. Like films may lie on either cut, and a difference between them can be mainly due to that.", "r²SCAN+rVV10": 4.76, "one-shot HSE06": 6.0}, {"member": "1 × (O replaced by 2 Cl) on each face", "r²SCAN+rVV10": 3.89, "one-shot HSE06": 5.04}, {"member": "1 × (O replaced by NH) on each face", "note": "A film that we count as having left this phase is 0.10 J/m² lower in r²SCAN+rVV10.", "r²SCAN+rVV10": 3.89, "one-shot HSE06": 5.01, "HSE06": 4.92}, {"member": "3 × (O replaced by NH) on each face", "note": "A film that we count as having left this phase is 0.08 J/m² lower in r²SCAN+rVV10.", "r²SCAN+rVV10": 3.63, "one-shot HSE06": 4.65, "HSE06": 4.44}, {"member": "1 × (3 O replaced by 2 N) on each face", "note": "A film that we count as having left this phase is 0.07 J/m² lower in r²SCAN+rVV10.", "r²SCAN+rVV10": 3.64, "one-shot HSE06": 4.68, "HSE06": 4.61}, {"member": "1 × (O added as a peroxide) on each face", "note": "A film that we count as having left this phase is 0.22 J/m² lower in r²SCAN+rVV10. Any faces with which it leaves its phase are passed over, so its faces needn't be those that it has at other thicknesses.", "r²SCAN+rVV10": 3.63, "one-shot HSE06": 4.94, "HSE06": 4.84}, {"member": "3 × (O added as a peroxide) on each face", "note": "A film that we count as having left this phase is 0.17 J/m² lower in r²SCAN+rVV10. Any faces with which it leaves its phase are passed over, so its faces needn't be those that it has at other thicknesses.", "r²SCAN+rVV10": 3.0, "one-shot HSE06": 4.44}], "agreement": {"margin": 0.05, "all methods": {"on_each_member's_sign": {"agree": 16, "disagree": 0}, "on_each_pair's_order": {"agree": 104, "disagree": 1, "too_close_to_tell": 15}}, "one-shot HSE06 against r²SCAN+rVV10": {"on_each_member's_sign": {"agree": 16, "disagree": 0}, "on_each_pair's_order": {"agree": 104, "disagree": 1, "too_close_to_tell": 15}, "mean_difference": 1.19, "mean_absolute_difference_as_percent_of_the_mean_size": 28.6, "mean_absolute_difference_in_changes_between_members_as_percent_of_their_mean_size": 20.1}, "HSE06 against r²SCAN+rVV10": {"on_each_member's_sign": {"agree": 5, "disagree": 0}, "on_each_pair's_order": {"agree": 7, "disagree": 0, "too_close_to_tell": 3}, "mean_difference": 1.02, "mean_absolute_difference_as_percent_of_the_mean_size": 27.1, "mean_absolute_difference_in_changes_between_members_as_percent_of_their_mean_size": 87.5}}}, {"quantity": "the crystal's ionisation energy through the film's faces, as their mean, in eV", "methods_and_checks": [{"for": ["bare"], "about": "Single points, in VASP unless another code is named, on r²SCAN+rVV10 structures that the learned potential PET-MAD searched, at 0 K with static nuclei. One-shot HSE06 is HSE06's energy and levels on r²SCAN+rVV10's orbitals, without self-consistency. The crystals' ionisation energies in HSE06, one-shot or self-consistent, against 9 from photoemission on oxides and GaN: 7% off on average (our mark is 10%), and 3 are too large in size; the changes between them are 71% off (mark 50%), and 24 of 27 go the right way. This missed our marks. A search with twice the effort, from another seed, found a lower form, by over 0.02 J/m², in 0 of 40 bare films that keep their phase. The largest gain was 0.00 J/m², or 0% of their mean surface energy. The records give the forms so found, but a film with no such start may have missed as much. One-shot gaps are wider than self-consistent ones by 10% in TiO2, 32% in CeO2, and within 5% of them in our other compounds that had both."}, {"for": ["1 × (H2O taken up) on each face", "2 × (H2O taken up) on each face", "3 × (H2O taken up) on each face", "4 × (H2O taken up) on each face", "5 × (H2O taken up) on each face", "1 × (HF taken up) on each face", "3 × (HF taken up) on each face", "1 × (HCl taken up) on each face", "3 × (HCl taken up) on each face", "1 × (NH3 taken up) on each face", "3 × (NH3 taken up) on each face", "1 × (O replaced by NH) on each face", "3 × (O replaced by NH) on each face"], "about": "Single points, in VASP unless another code is named, on r²SCAN+rVV10 structures that the learned potential PET-MAD searched, at 0 K with static nuclei. One-shot HSE06 is HSE06's energy and levels on r²SCAN+rVV10's orbitals, without self-consistency. The crystals' ionisation energies in HSE06, one-shot or self-consistent, against 9 from photoemission on oxides and GaN: 7% off on average (our mark is 10%), and 3 are too large in size; the changes between them are 71% off (mark 50%), and 24 of 27 go the right way. This missed our marks. A search with twice the effort, from another seed, found a lower form, by over 0.02 J/m², in 3 of 34 films with an ending or moved ions that keep their phase. The largest gain was 0.09 J/m², or 8% of their mean surface energy. The records give the forms so found, but a film with no such start may have missed as much. With hydrogen on the faces, the levels depend on which of several nearly tied arrangements is lowest. In 33 of our first 94 watered films with several forms, those within 0.1 eV of each other differed by over 0.5 eV in the vacuum's step, and by up to 1.9 eV, or 30% of an ionisation energy. One-shot gaps are wider than self-consistent ones by 10% in TiO2, 32% in CeO2, and within 5% of them in our other compounds that had both."}, {"for": ["1 × (O replaced by 2 F) on each face", "2 × (O replaced by 2 F) on each face", "3 × (O replaced by 2 F) on each face", "1 × (O replaced by 2 Cl) on each face", "1 × (3 O replaced by 2 N) on each face", "1 × (O added as a peroxide) on each face", "3 × (O added as a peroxide) on each face"], "about": "Single points, in VASP unless another code is named, on r²SCAN+rVV10 structures that the learned potential PET-MAD searched, at 0 K with static nuclei. One-shot HSE06 is HSE06's energy and levels on r²SCAN+rVV10's orbitals, without self-consistency. The crystals' ionisation energies in HSE06, one-shot or self-consistent, against 9 from photoemission on oxides and GaN: 7% off on average (our mark is 10%), and 3 are too large in size; the changes between them are 71% off (mark 50%), and 24 of 27 go the right way. This missed our marks. A search with twice the effort, from another seed, found a lower form, by over 0.02 J/m², in 3 of 34 films with an ending or moved ions that keep their phase. The largest gain was 0.09 J/m², or 8% of their mean surface energy. The records give the forms so found, but a film with no such start may have missed as much. One-shot gaps are wider than self-consistent ones by 10% in TiO2, 32% in CeO2, and within 5% of them in our other compounds that had both."}], "members": [{"member": "bare", "note": "It has left its phase, as it was cut."}, {"member": "1 × (H2O taken up) on each face", "note": "A film that we count as having left this phase is 0.04 J/m² lower in r²SCAN+rVV10.", "r²SCAN+rVV10": 6.76, "one-shot HSE06": 7.47}, {"member": "2 × (H2O taken up) on each face", "r²SCAN+rVV10": 5.62, "one-shot HSE06": 6.34}, {"member": "3 × (H2O taken up) on each face", "note": "A film that we count as having left this phase is 0.03 J/m² lower in r²SCAN+rVV10. Some of its molecules are on no cation, and its levels depend on how those are turned, so they aren't compared."}, {"member": "4 × (H2O taken up) on each face", "note": "Some of its molecules are on no cation, and its levels depend on how those are turned, so they aren't compared."}, {"member": "5 × (H2O taken up) on each face", "note": "A film that we count as having left this phase is 0.01 J/m² lower in r²SCAN+rVV10. Some of its molecules are on no cation, and its levels depend on how those are turned, so they aren't compared."}, {"member": "1 × (HF taken up) on each face", "r²SCAN+rVV10": 7.69, "one-shot HSE06": 8.4}, {"member": "3 × (HF taken up) on each face", "note": "A film that we count as having left this phase is 0.05 J/m² lower in r²SCAN+rVV10. It was cut through a plane of cations, which left at least one face grooved or stepped, with its outer plane only partly filled. Its layers here are equal groups of cations in order of their heights as cut, and one may span two planes. It lies on another cut of the crystal than the one that breaks the fewest bonds, on which it ended higher or left its phase. Like films may lie on either cut, and a difference between them can be mainly due to that.", "r²SCAN+rVV10": 7.74, "one-shot HSE06": 8.45}, {"member": "1 × (HCl taken up) on each face", "r²SCAN+rVV10": 8.19, "one-shot HSE06": 8.91}, {"member": "3 × (HCl taken up) on each face", "note": "Some of its molecules are on no cation, and its levels depend on how those are turned, so they aren't compared."}, {"member": "1 × (NH3 taken up) on each face", "note": "A film that we count as having left this phase is 0.14 J/m² lower in r²SCAN+rVV10. Any faces with which it leaves its phase are passed over, so its faces needn't be those that it has at other thicknesses.", "r²SCAN+rVV10": 6.33, "one-shot HSE06": 7.04}, {"member": "3 × (NH3 taken up) on each face", "note": "Some of its molecules are on no cation, and its levels depend on how those are turned, so they aren't compared."}, {"member": "1 × (O replaced by 2 F) on each face", "note": "A film that we count as having left this phase is 0.02 J/m² lower in r²SCAN+rVV10.", "r²SCAN+rVV10": 8.28, "one-shot HSE06": 9.0}, {"member": "2 × (O replaced by 2 F) on each face", "note": "A film that we count as having left this phase is 0.08 J/m² lower in r²SCAN+rVV10.", "r²SCAN+rVV10": 9.82, "one-shot HSE06": 10.54}, {"member": "3 × (O replaced by 2 F) on each face", "note": "It was cut through a plane of cations, which left at least one face grooved or stepped, with its outer plane only partly filled. Its layers here are equal groups of cations in order of their heights as cut, and one may span two planes. It lies on another cut of the crystal than the one that breaks the fewest bonds, on which it ended higher or left its phase. Like films may lie on either cut, and a difference between them can be mainly due to that.", "r²SCAN+rVV10": 9.54, "one-shot HSE06": 10.26}, {"member": "1 × (O replaced by 2 Cl) on each face", "r²SCAN+rVV10": 8.99, "one-shot HSE06": 9.71}, {"member": "1 × (O replaced by NH) on each face", "note": "A film that we count as having left this phase is 0.10 J/m² lower in r²SCAN+rVV10.", "r²SCAN+rVV10": 6.51, "one-shot HSE06": 7.22, "HSE06": 7.12}, {"member": "3 × (O replaced by NH) on each face", "note": "A film that we count as having left this phase is 0.08 J/m² lower in r²SCAN+rVV10.", "r²SCAN+rVV10": 5.66, "one-shot HSE06": 6.37, "HSE06": 6.26}, {"member": "1 × (3 O replaced by 2 N) on each face", "note": "A film that we count as having left this phase is 0.07 J/m² lower in r²SCAN+rVV10.", "r²SCAN+rVV10": 6.42, "one-shot HSE06": 7.14, "HSE06": 7.03}, {"member": "1 × (O added as a peroxide) on each face", "note": "A film that we count as having left this phase is 0.22 J/m² lower in r²SCAN+rVV10. Any faces with which it leaves its phase are passed over, so its faces needn't be those that it has at other thicknesses.", "r²SCAN+rVV10": 6.95, "one-shot HSE06": 7.67, "HSE06": 7.65}, {"member": "3 × (O added as a peroxide) on each face", "note": "A film that we count as having left this phase is 0.17 J/m² lower in r²SCAN+rVV10. Any faces with which it leaves its phase are passed over, so its faces needn't be those that it has at other thicknesses.", "r²SCAN+rVV10": 8.74, "one-shot HSE06": 9.46}], "agreement": {"margin": 0.05, "all methods": {"on_each_member's_sign": {"agree": 15, "disagree": 0}, "on_each_pair's_order": {"agree": 103, "disagree": 0, "too_close_to_tell": 2}}, "one-shot HSE06 against r²SCAN+rVV10": {"on_each_member's_sign": {"agree": 15, "disagree": 0}, "on_each_pair's_order": {"agree": 103, "disagree": 0, "too_close_to_tell": 2}, "mean_difference": 0.716, "mean_absolute_difference_as_percent_of_the_mean_size": 9.5, "mean_absolute_difference_in_changes_between_members_as_percent_of_their_mean_size": 0.3}, "HSE06 against r²SCAN+rVV10": {"on_each_member's_sign": {"agree": 4, "disagree": 0}, "on_each_pair's_order": {"agree": 6, "disagree": 0}, "mean_difference": 0.63, "mean_absolute_difference_as_percent_of_the_mean_size": 9.9, "mean_absolute_difference_in_changes_between_members_as_percent_of_their_mean_size": 7.6}}}, {"quantity": "the mean surface stress, in N/m", "methods_and_checks": [{"for": ["bare"], "about": "Single points, in VASP unless another code is named, on r²SCAN+rVV10 structures that the learned potential PET-MAD searched, at 0 K with static nuclei. One-shot HSE06 is HSE06's energy and levels on r²SCAN+rVV10's orbitals, without self-consistency. It hasn't been checked against measurements. A search with twice the effort, from another seed, found a lower form, by over 0.02 J/m², in 0 of 40 bare films that keep their phase. The largest gain was 0.00 J/m², or 0% of their mean surface energy. The records give the forms so found, but a film with no such start may have missed as much."}, {"for": ["1 × (H2O taken up) on each face", "2 × (H2O taken up) on each face", "3 × (H2O taken up) on each face", "4 × (H2O taken up) on each face", "5 × (H2O taken up) on each face", "1 × (HF taken up) on each face", "3 × (HF taken up) on each face", "1 × (HCl taken up) on each face", "3 × (HCl taken up) on each face", "1 × (NH3 taken up) on each face", "3 × (NH3 taken up) on each face", "1 × (O replaced by 2 F) on each face", "2 × (O replaced by 2 F) on each face", "3 × (O replaced by 2 F) on each face", "1 × (O replaced by 2 Cl) on each face", "1 × (O replaced by NH) on each face", "3 × (O replaced by NH) on each face", "1 × (3 O replaced by 2 N) on each face", "1 × (O added as a peroxide) on each face", "3 × (O added as a peroxide) on each face"], "about": "Single points, in VASP unless another code is named, on r²SCAN+rVV10 structures that the learned potential PET-MAD searched, at 0 K with static nuclei. One-shot HSE06 is HSE06's energy and levels on r²SCAN+rVV10's orbitals, without self-consistency. It hasn't been checked against measurements. A search with twice the effort, from another seed, found a lower form, by over 0.02 J/m², in 3 of 34 films with an ending or moved ions that keep their phase. The largest gain was 0.09 J/m², or 8% of their mean surface energy. The records give the forms so found, but a film with no such start may have missed as much."}], "members": [{"member": "bare", "note": "It has left its phase, as it was cut."}, {"member": "1 × (H2O taken up) on each face", "note": "A film that we count as having left this phase is 0.04 J/m² lower in r²SCAN+rVV10.", "r²SCAN+rVV10": 0.18}, {"member": "2 × (H2O taken up) on each face", "r²SCAN+rVV10": 1.09}, {"member": "3 × (H2O taken up) on each face", "note": "A film that we count as having left this phase is 0.03 J/m² lower in r²SCAN+rVV10. Some of its molecules are on no cation, and its levels depend on how those are turned, so they aren't compared.", "r²SCAN+rVV10": 1.28}, {"member": "4 × (H2O taken up) on each face", "note": "Some of its molecules are on no cation, and its levels depend on how those are turned, so they aren't compared.", "r²SCAN+rVV10": 0.92}, {"member": "5 × (H2O taken up) on each face", "note": "A film that we count as having left this phase is 0.01 J/m² lower in r²SCAN+rVV10. Some of its molecules are on no cation, and its levels depend on how those are turned, so they aren't compared.", "r²SCAN+rVV10": -1.5}, {"member": "1 × (HF taken up) on each face", "r²SCAN+rVV10": 0.8}, {"member": "3 × (HF taken up) on each face", "note": "A film that we count as having left this phase is 0.05 J/m² lower in r²SCAN+rVV10. It was cut through a plane of cations, which left at least one face grooved or stepped, with its outer plane only partly filled. Its layers here are equal groups of cations in order of their heights as cut, and one may span two planes. It lies on another cut of the crystal than the one that breaks the fewest bonds, on which it ended higher or left its phase. Like films may lie on either cut, and a difference between them can be mainly due to that.", "r²SCAN+rVV10": 0.32}, {"member": "1 × (HCl taken up) on each face", "r²SCAN+rVV10": 0.53}, {"member": "3 × (HCl taken up) on each face", "note": "Some of its molecules are on no cation, and its levels depend on how those are turned, so they aren't compared.", "r²SCAN+rVV10": -0.54}, {"member": "1 × (NH3 taken up) on each face", "note": "A film that we count as having left this phase is 0.14 J/m² lower in r²SCAN+rVV10. Any faces with which it leaves its phase are passed over, so its faces needn't be those that it has at other thicknesses.", "r²SCAN+rVV10": 0.07}, {"member": "3 × (NH3 taken up) on each face", "note": "Some of its molecules are on no cation, and its levels depend on how those are turned, so they aren't compared.", "r²SCAN+rVV10": 1.3}, {"member": "1 × (O replaced by 2 F) on each face", "note": "A film that we count as having left this phase is 0.02 J/m² lower in r²SCAN+rVV10.", "r²SCAN+rVV10": 0.61}, {"member": "2 × (O replaced by 2 F) on each face", "note": "A film that we count as having left this phase is 0.08 J/m² lower in r²SCAN+rVV10.", "r²SCAN+rVV10": -0.01}, {"member": "3 × (O replaced by 2 F) on each face", "note": "It was cut through a plane of cations, which left at least one face grooved or stepped, with its outer plane only partly filled. Its layers here are equal groups of cations in order of their heights as cut, and one may span two planes. It lies on another cut of the crystal than the one that breaks the fewest bonds, on which it ended higher or left its phase. Like films may lie on either cut, and a difference between them can be mainly due to that.", "r²SCAN+rVV10": 0.14}, {"member": "1 × (O replaced by 2 Cl) on each face", "r²SCAN+rVV10": 0.56}, {"member": "1 × (O replaced by NH) on each face", "note": "A film that we count as having left this phase is 0.10 J/m² lower in r²SCAN+rVV10.", "r²SCAN+rVV10": 4.39}, {"member": "3 × (O replaced by NH) on each face", "note": "A film that we count as having left this phase is 0.08 J/m² lower in r²SCAN+rVV10.", "r²SCAN+rVV10": 3.75}, {"member": "1 × (3 O replaced by 2 N) on each face", "note": "A film that we count as having left this phase is 0.07 J/m² lower in r²SCAN+rVV10.", "r²SCAN+rVV10": 0.87}, {"member": "1 × (O added as a peroxide) on each face", "note": "A film that we count as having left this phase is 0.22 J/m² lower in r²SCAN+rVV10. Any faces with which it leaves its phase are passed over, so its faces needn't be those that it has at other thicknesses.", "r²SCAN+rVV10": 2.19}, {"member": "3 × (O added as a peroxide) on each face", "note": "A film that we count as having left this phase is 0.17 J/m² lower in r²SCAN+rVV10. Any faces with which it leaves its phase are passed over, so its faces needn't be those that it has at other thicknesses.", "r²SCAN+rVV10": 0.75}]}, {"quantity": "the mean surface energy of its two faces, against free H2O at 0 K, in J/m²", "methods_and_checks": ["Single points, in VASP unless another code is named, on r²SCAN+rVV10 structures that the learned potential PET-MAD searched, at 0 K with static nuclei. One-shot HSE06 is HSE06's energy and levels on r²SCAN+rVV10's orbitals, without self-consistency. r²SCAN+rVV10's adsorption energies of water, with no vibrations, against 10 heats measured on oxides' powders: 39% off on average (our mark is 25%), and 10 are too large in size; the changes between them are 59% off (mark 50%), and 26 of 33 go the right way. This missed our marks. r²SCAN+rVV10's adsorption energies of water and ammonia, with no vibrations, against 6 from thermal desorption off single faces of TiO2 and MgO: 24% off on average (our mark is 25%), and 5 are too large in size; the changes between them are 40% off (mark 50%), and 6 of 6 go the right way. This met our marks. r²SCAN+rVV10's surface energies with water, against 7 measured on powders: 62% off on average (our mark is 25%), and 0 are too large in size; the changes between them are 92% off (mark 50%), and 13 of 17 go the right way. This missed our marks. A search with twice the effort, from another seed, found a lower form, by over 0.02 J/m², in 3 of 34 films with an ending or moved ions that keep their phase. The largest gain was 0.09 J/m², or 8% of their mean surface energy. The records give the forms so found, but a film with no such start may have missed as much."], "members": [{"member": "1 × (H2O taken up) on each face", "note": "A film that we count as having left this phase is 0.04 J/m² lower in r²SCAN+rVV10.", "r²SCAN+rVV10": 0.941, "r²SCAN": 0.753, "PBEsol": 0.681, "LDA": 0.763, "one-shot HSE06": 0.678}, {"member": "2 × (H2O taken up) on each face", "r²SCAN+rVV10": 0.314, "r²SCAN": 0.181, "PBEsol": 0.125, "LDA": 0.069, "one-shot HSE06": 0.177}, {"member": "3 × (H2O taken up) on each face", "note": "A film that we count as having left this phase is 0.03 J/m² lower in r²SCAN+rVV10. Some of its molecules are on no cation, and its levels depend on how those are turned, so they aren't compared.", "r²SCAN+rVV10": -0.115, "r²SCAN": -0.19, "PBEsol": -0.261, "LDA": -0.464, "one-shot HSE06": -0.131}, {"member": "4 × (H2O taken up) on each face", "note": "Some of its molecules are on no cation, and its levels depend on how those are turned, so they aren't compared.", "r²SCAN+rVV10": -0.483, "r²SCAN": -0.496, "PBEsol": -0.551, "LDA": -0.9, "one-shot HSE06": -0.362}, {"member": "5 × (H2O taken up) on each face", "note": "A film that we count as having left this phase is 0.01 J/m² lower in r²SCAN+rVV10. Some of its molecules are on no cation, and its levels depend on how those are turned, so they aren't compared.", "r²SCAN+rVV10": -0.789, "r²SCAN": -0.746, "PBEsol": -0.883, "LDA": -1.455, "one-shot HSE06": -0.561}], "agreement": {"margin": 0.02, "all methods": {"on_each_member's_sign": {"agree": 5, "disagree": 0}, "on_each_pair's_order": {"agree": 10, "disagree": 0}}, "r²SCAN against r²SCAN+rVV10": {"on_each_member's_sign": {"agree": 5, "disagree": 0}, "on_each_pair's_order": {"agree": 10, "disagree": 0}, "mean_difference": -0.0732, "mean_absolute_difference_as_percent_of_the_mean_size": 17.1, "mean_absolute_difference_in_changes_between_members_as_percent_of_their_mean_size": 13.7}, "PBEsol against r²SCAN+rVV10": {"on_each_member's_sign": {"agree": 5, "disagree": 0}, "on_each_pair's_order": {"agree": 10, "disagree": 0}, "mean_difference": -0.151, "mean_absolute_difference_as_percent_of_the_mean_size": 28.7, "mean_absolute_difference_in_changes_between_members_as_percent_of_their_mean_size": 11.3}, "LDA against r²SCAN+rVV10": {"on_each_member's_sign": {"agree": 5, "disagree": 0}, "on_each_pair's_order": {"agree": 10, "disagree": 0}, "mean_difference": -0.371, "mean_absolute_difference_as_percent_of_the_mean_size": 70.2, "mean_absolute_difference_in_changes_between_members_as_percent_of_their_mean_size": 27.0}, "one-shot HSE06 against r²SCAN+rVV10": {"on_each_member's_sign": {"agree": 5, "disagree": 0}, "on_each_pair's_order": {"agree": 10, "disagree": 0}, "mean_difference": -0.0134, "mean_absolute_difference_as_percent_of_the_mean_size": 29.0, "mean_absolute_difference_in_changes_between_members_as_percent_of_their_mean_size": 29.1}}}, {"quantity": "the film's energy over the compound's usual crystal, against free H2O at 0 K, in meV per cation", "methods_and_checks": ["Single points, in VASP unless another code is named, on r²SCAN+rVV10 structures that the learned potential PET-MAD searched, at 0 K with static nuclei. One-shot HSE06 is HSE06's energy and levels on r²SCAN+rVV10's orbitals, without self-consistency. r²SCAN+rVV10's adsorption energies of water, with no vibrations, against 10 heats measured on oxides' powders: 39% off on average (our mark is 25%), and 10 are too large in size; the changes between them are 59% off (mark 50%), and 26 of 33 go the right way. This missed our marks. r²SCAN+rVV10's adsorption energies of water and ammonia, with no vibrations, against 6 from thermal desorption off single faces of TiO2 and MgO: 24% off on average (our mark is 25%), and 5 are too large in size; the changes between them are 40% off (mark 50%), and 6 of 6 go the right way. This met our marks. r²SCAN+rVV10's surface energies with water, against 7 measured on powders: 62% off on average (our mark is 25%), and 0 are too large in size; the changes between them are 92% off (mark 50%), and 13 of 17 go the right way. This missed our marks. A search with twice the effort, from another seed, found a lower form, by over 0.02 J/m², in 3 of 34 films with an ending or moved ions that keep their phase. The largest gain was 0.09 J/m², or 8% of their mean surface energy. The records give the forms so found, but a film with no such start may have missed as much."], "members": [{"member": "1 × (H2O taken up) on each face", "note": "A film that we count as having left this phase is 0.04 J/m² lower in r²SCAN+rVV10.", "r²SCAN+rVV10": 335.6, "r²SCAN": 299.7, "PBEsol": 277.6, "LDA": 277.5, "one-shot HSE06": 294.5}, {"member": "2 × (H2O taken up) on each face", "r²SCAN+rVV10": 152.5, "r²SCAN": 132.5, "PBEsol": 115.1, "LDA": 74.9, "one-shot HSE06": 148.3}, {"member": "3 × (H2O taken up) on each face", "note": "A film that we count as having left this phase is 0.03 J/m² lower in r²SCAN+rVV10. Some of its molecules are on no cation, and its levels depend on how those are turned, so they aren't compared.", "r²SCAN+rVV10": 27.4, "r²SCAN": 24.2, "PBEsol": 2.6, "LDA": -80.6, "one-shot HSE06": 58.5}, {"member": "4 × (H2O taken up) on each face", "note": "Some of its molecules are on no cation, and its levels depend on how those are turned, so they aren't compared.", "r²SCAN+rVV10": -80.1, "r²SCAN": -65.1, "PBEsol": -82.2, "LDA": -208.0, "one-shot HSE06": -9.1}, {"member": "5 × (H2O taken up) on each face", "note": "A film that we count as having left this phase is 0.01 J/m² lower in r²SCAN+rVV10. Some of its molecules are on no cation, and its levels depend on how those are turned, so they aren't compared.", "r²SCAN+rVV10": -169.5, "r²SCAN": -138.1, "PBEsol": -179.1, "LDA": -370.0, "one-shot HSE06": -67.1}], "agreement": {"margin": 3.0, "all methods": {"on_each_member's_sign": {"agree": 4, "disagree": 1}, "on_each_pair's_order": {"agree": 10, "disagree": 0}}, "r²SCAN against r²SCAN+rVV10": {"on_each_member's_sign": {"agree": 5, "disagree": 0}, "on_each_pair's_order": {"agree": 10, "disagree": 0}, "mean_difference": -2.54, "mean_absolute_difference_as_percent_of_the_mean_size": 13.8, "mean_absolute_difference_in_changes_between_members_as_percent_of_their_mean_size": 13.6}, "PBEsol against r²SCAN+rVV10": {"on_each_member's_sign": {"agree": 4, "disagree": 0, "too_close_to_tell": 1}, "on_each_pair's_order": {"agree": 10, "disagree": 0}, "mean_difference": -26.4, "mean_absolute_difference_as_percent_of_the_mean_size": 17.2, "mean_absolute_difference_in_changes_between_members_as_percent_of_their_mean_size": 11.2}, "LDA against r²SCAN+rVV10": {"on_each_member's_sign": {"agree": 4, "disagree": 1}, "on_each_pair's_order": {"agree": 10, "disagree": 0}, "mean_difference": -114.0, "mean_absolute_difference_as_percent_of_the_mean_size": 74.8, "mean_absolute_difference_in_changes_between_members_as_percent_of_their_mean_size": 27.0}, "one-shot HSE06 against r²SCAN+rVV10": {"on_each_member's_sign": {"agree": 5, "disagree": 0}, "on_each_pair's_order": {"agree": 10, "disagree": 0}, "mean_difference": 31.8, "mean_absolute_difference_as_percent_of_the_mean_size": 32.6, "mean_absolute_difference_in_changes_between_members_as_percent_of_their_mean_size": 29.1}}}, {"quantity": "the mean surface energy of its two faces, against free HF at 0 K, in J/m²", "methods_and_checks": ["Single points, in VASP unless another code is named, on r²SCAN+rVV10 structures that the learned potential PET-MAD searched, at 0 K with static nuclei. One-shot HSE06 is HSE06's energy and levels on r²SCAN+rVV10's orbitals, without self-consistency. It hasn't been checked against measurements. A search with twice the effort, from another seed, found a lower form, by over 0.02 J/m², in 3 of 34 films with an ending or moved ions that keep their phase. The largest gain was 0.09 J/m², or 8% of their mean surface energy. The records give the forms so found, but a film with no such start may have missed as much."], "members": [{"member": "1 × (HF taken up) on each face", "r²SCAN+rVV10": 0.663, "r²SCAN": 0.46, "PBEsol": 0.425, "LDA": 0.538, "one-shot HSE06": 0.39}, {"member": "3 × (HF taken up) on each face", "note": "A film that we count as having left this phase is 0.05 J/m² lower in r²SCAN+rVV10. It was cut through a plane of cations, which left at least one face grooved or stepped, with its outer plane only partly filled. Its layers here are equal groups of cations in order of their heights as cut, and one may span two planes. It lies on another cut of the crystal than the one that breaks the fewest bonds, on which it ended higher or left its phase. Like films may lie on either cut, and a difference between them can be mainly due to that.", "r²SCAN+rVV10": -0.829, "r²SCAN": -0.938, "PBEsol": -0.814, "LDA": -0.996, "one-shot HSE06": -0.838}], "agreement": {"margin": 0.02, "all methods": {"on_each_member's_sign": {"agree": 2, "disagree": 0}, "on_each_pair's_order": {"agree": 1, "disagree": 0}}, "r²SCAN against r²SCAN+rVV10": {"on_each_member's_sign": {"agree": 2, "disagree": 0}, "on_each_pair's_order": {"agree": 1, "disagree": 0}, "mean_difference": -0.156, "mean_absolute_difference_as_percent_of_the_mean_size": 20.9, "mean_absolute_difference_in_changes_between_members_as_percent_of_their_mean_size": 6.3}, "PBEsol against r²SCAN+rVV10": {"on_each_member's_sign": {"agree": 2, "disagree": 0}, "on_each_pair's_order": {"agree": 1, "disagree": 0}, "mean_difference": -0.112, "mean_absolute_difference_as_percent_of_the_mean_size": 17.0, "mean_absolute_difference_in_changes_between_members_as_percent_of_their_mean_size": 17.0}, "LDA against r²SCAN+rVV10": {"on_each_member's_sign": {"agree": 2, "disagree": 0}, "on_each_pair's_order": {"agree": 1, "disagree": 0}, "mean_difference": -0.146, "mean_absolute_difference_as_percent_of_the_mean_size": 19.6, "mean_absolute_difference_in_changes_between_members_as_percent_of_their_mean_size": 2.8}, "one-shot HSE06 against r²SCAN+rVV10": {"on_each_member's_sign": {"agree": 2, "disagree": 0}, "on_each_pair's_order": {"agree": 1, "disagree": 0}, "mean_difference": -0.141, "mean_absolute_difference_as_percent_of_the_mean_size": 18.9, "mean_absolute_difference_in_changes_between_members_as_percent_of_their_mean_size": 17.7}}}, {"quantity": "the film's energy over the compound's usual crystal, against free HF at 0 K, in meV per cation", "methods_and_checks": ["Single points, in VASP unless another code is named, on r²SCAN+rVV10 structures that the learned potential PET-MAD searched, at 0 K with static nuclei. One-shot HSE06 is HSE06's energy and levels on r²SCAN+rVV10's orbitals, without self-consistency. It hasn't been checked against measurements. A search with twice the effort, from another seed, found a lower form, by over 0.02 J/m², in 3 of 34 films with an ending or moved ions that keep their phase. The largest gain was 0.09 J/m², or 8% of their mean surface energy. The records give the forms so found, but a film with no such start may have missed as much."], "members": [{"member": "1 × (HF taken up) on each face", "r²SCAN+rVV10": 254.4, "r²SCAN": 214.1, "PBEsol": 202.6, "LDA": 211.9, "one-shot HSE06": 210.6}, {"member": "3 × (HF taken up) on each face", "note": "A film that we count as having left this phase is 0.05 J/m² lower in r²SCAN+rVV10. It was cut through a plane of cations, which left at least one face grooved or stepped, with its outer plane only partly filled. Its layers here are equal groups of cations in order of their heights as cut, and one may span two planes. It lies on another cut of the crystal than the one that breaks the fewest bonds, on which it ended higher or left its phase. Like films may lie on either cut, and a difference between them can be mainly due to that.", "r²SCAN+rVV10": -181.1, "r²SCAN": -194.0, "PBEsol": -159.0, "LDA": -236.0, "one-shot HSE06": -148.0}], "agreement": {"margin": 3.0, "all methods": {"on_each_member's_sign": {"agree": 2, "disagree": 0}, "on_each_pair's_order": {"agree": 1, "disagree": 0}}, "r²SCAN against r²SCAN+rVV10": {"on_each_member's_sign": {"agree": 2, "disagree": 0}, "on_each_pair's_order": {"agree": 1, "disagree": 0}, "mean_difference": -26.6, "mean_absolute_difference_as_percent_of_the_mean_size": 12.2, "mean_absolute_difference_in_changes_between_members_as_percent_of_their_mean_size": 6.3}, "PBEsol against r²SCAN+rVV10": {"on_each_member's_sign": {"agree": 2, "disagree": 0}, "on_each_pair's_order": {"agree": 1, "disagree": 0}, "mean_difference": -14.9, "mean_absolute_difference_as_percent_of_the_mean_size": 17.0, "mean_absolute_difference_in_changes_between_members_as_percent_of_their_mean_size": 17.0}, "LDA against r²SCAN+rVV10": {"on_each_member's_sign": {"agree": 2, "disagree": 0}, "on_each_pair's_order": {"agree": 1, "disagree": 0}, "mean_difference": -48.7, "mean_absolute_difference_as_percent_of_the_mean_size": 22.4, "mean_absolute_difference_in_changes_between_members_as_percent_of_their_mean_size": 2.8}, "one-shot HSE06 against r²SCAN+rVV10": {"on_each_member's_sign": {"agree": 2, "disagree": 0}, "on_each_pair's_order": {"agree": 1, "disagree": 0}, "mean_difference": -5.35, "mean_absolute_difference_as_percent_of_the_mean_size": 17.7, "mean_absolute_difference_in_changes_between_members_as_percent_of_their_mean_size": 17.7}}}, {"quantity": "the mean surface energy of its two faces, against free HCl at 0 K, in J/m²", "methods_and_checks": ["Single points, in VASP unless another code is named, on r²SCAN+rVV10 structures that the learned potential PET-MAD searched, at 0 K with static nuclei. One-shot HSE06 is HSE06's energy and levels on r²SCAN+rVV10's orbitals, without self-consistency. It hasn't been checked against measurements. A search with twice the effort, from another seed, found a lower form, by over 0.02 J/m², in 3 of 34 films with an ending or moved ions that keep their phase. The largest gain was 0.09 J/m², or 8% of their mean surface energy. The records give the forms so found, but a film with no such start may have missed as much."], "members": [{"member": "1 × (HCl taken up) on each face", "r²SCAN+rVV10": 0.714, "r²SCAN": 0.54, "PBEsol": 0.497, "LDA": 0.6, "one-shot HSE06": 0.458}, {"member": "3 × (HCl taken up) on each face", "note": "Some of its molecules are on no cation, and its levels depend on how those are turned, so they aren't compared.", "r²SCAN+rVV10": -0.328, "r²SCAN": -0.32, "PBEsol": -0.438, "LDA": -0.668, "one-shot HSE06": -0.262}], "agreement": {"margin": 0.02, "all methods": {"on_each_member's_sign": {"agree": 2, "disagree": 0}, "on_each_pair's_order": {"agree": 1, "disagree": 0}}, "r²SCAN against r²SCAN+rVV10": {"on_each_member's_sign": {"agree": 2, "disagree": 0}, "on_each_pair's_order": {"agree": 1, "disagree": 0}, "mean_difference": -0.083, "mean_absolute_difference_as_percent_of_the_mean_size": 17.5, "mean_absolute_difference_in_changes_between_members_as_percent_of_their_mean_size": 17.5}, "PBEsol against r²SCAN+rVV10": {"on_each_member's_sign": {"agree": 2, "disagree": 0}, "on_each_pair's_order": {"agree": 1, "disagree": 0}, "mean_difference": -0.163, "mean_absolute_difference_as_percent_of_the_mean_size": 31.4, "mean_absolute_difference_in_changes_between_members_as_percent_of_their_mean_size": 10.3}, "LDA against r²SCAN+rVV10": {"on_each_member's_sign": {"agree": 2, "disagree": 0}, "on_each_pair's_order": {"agree": 1, "disagree": 0}, "mean_difference": -0.227, "mean_absolute_difference_as_percent_of_the_mean_size": 43.6, "mean_absolute_difference_in_changes_between_members_as_percent_of_their_mean_size": 21.7}, "one-shot HSE06 against r²SCAN+rVV10": {"on_each_member's_sign": {"agree": 2, "disagree": 0}, "on_each_pair's_order": {"agree": 1, "disagree": 0}, "mean_difference": -0.095, "mean_absolute_difference_as_percent_of_the_mean_size": 30.9, "mean_absolute_difference_in_changes_between_members_as_percent_of_their_mean_size": 30.9}}}, {"quantity": "the film's energy over the compound's usual crystal, against free HCl at 0 K, in meV per cation", "methods_and_checks": ["Single points, in VASP unless another code is named, on r²SCAN+rVV10 structures that the learned potential PET-MAD searched, at 0 K with static nuclei. One-shot HSE06 is HSE06's energy and levels on r²SCAN+rVV10's orbitals, without self-consistency. It hasn't been checked against measurements. A search with twice the effort, from another seed, found a lower form, by over 0.02 J/m², in 3 of 34 films with an ending or moved ions that keep their phase. The largest gain was 0.09 J/m², or 8% of their mean surface energy. The records give the forms so found, but a film with no such start may have missed as much."], "members": [{"member": "1 × (HCl taken up) on each face", "r²SCAN+rVV10": 269.4, "r²SCAN": 237.5, "PBEsol": 223.7, "LDA": 229.9, "one-shot HSE06": 230.2}, {"member": "3 × (HCl taken up) on each face", "note": "Some of its molecules are on no cation, and its levels depend on how those are turned, so they aren't compared.", "r²SCAN+rVV10": -34.8, "r²SCAN": -13.7, "PBEsol": -49.1, "LDA": -140.3, "one-shot HSE06": 20.2}], "agreement": {"margin": 3.0, "all methods": {"on_each_member's_sign": {"agree": 1, "disagree": 1}, "on_each_pair's_order": {"agree": 1, "disagree": 0}}, "r²SCAN against r²SCAN+rVV10": {"on_each_member's_sign": {"agree": 2, "disagree": 0}, "on_each_pair's_order": {"agree": 1, "disagree": 0}, "mean_difference": -5.4, "mean_absolute_difference_as_percent_of_the_mean_size": 17.4, "mean_absolute_difference_in_changes_between_members_as_percent_of_their_mean_size": 17.4}, "PBEsol against r²SCAN+rVV10": {"on_each_member's_sign": {"agree": 2, "disagree": 0}, "on_each_pair's_order": {"agree": 1, "disagree": 0}, "mean_difference": -30.0, "mean_absolute_difference_as_percent_of_the_mean_size": 19.7, "mean_absolute_difference_in_changes_between_members_as_percent_of_their_mean_size": 10.3}, "LDA against r²SCAN+rVV10": {"on_each_member's_sign": {"agree": 2, "disagree": 0}, "on_each_pair's_order": {"agree": 1, "disagree": 0}, "mean_difference": -72.5, "mean_absolute_difference_as_percent_of_the_mean_size": 47.7, "mean_absolute_difference_in_changes_between_members_as_percent_of_their_mean_size": 21.7}, "one-shot HSE06 against r²SCAN+rVV10": {"on_each_member's_sign": {"agree": 1, "disagree": 1}, "on_each_pair's_order": {"agree": 1, "disagree": 0}, "mean_difference": 7.9, "mean_absolute_difference_as_percent_of_the_mean_size": 31.0, "mean_absolute_difference_in_changes_between_members_as_percent_of_their_mean_size": 31.0}}}, {"quantity": "the mean surface energy of its two faces, against free NH3 at 0 K, in J/m²", "methods_and_checks": ["Single points, in VASP unless another code is named, on r²SCAN+rVV10 structures that the learned potential PET-MAD searched, at 0 K with static nuclei. One-shot HSE06 is HSE06's energy and levels on r²SCAN+rVV10's orbitals, without self-consistency. r²SCAN+rVV10's adsorption energies of water, with no vibrations, against 10 heats measured on oxides' powders: 39% off on average (our mark is 25%), and 10 are too large in size; the changes between them are 59% off (mark 50%), and 26 of 33 go the right way. This missed our marks. r²SCAN+rVV10's adsorption energies of water and ammonia, with no vibrations, against 6 from thermal desorption off single faces of TiO2 and MgO: 24% off on average (our mark is 25%), and 5 are too large in size; the changes between them are 40% off (mark 50%), and 6 of 6 go the right way. This met our marks. r²SCAN+rVV10's surface energies with water, against 7 measured on powders: 62% off on average (our mark is 25%), and 0 are too large in size; the changes between them are 92% off (mark 50%), and 13 of 17 go the right way. This missed our marks. A search with twice the effort, from another seed, found a lower form, by over 0.02 J/m², in 3 of 34 films with an ending or moved ions that keep their phase. The largest gain was 0.09 J/m², or 8% of their mean surface energy. The records give the forms so found, but a film with no such start may have missed as much."], "members": [{"member": "1 × (NH3 taken up) on each face", "note": "A film that we count as having left this phase is 0.14 J/m² lower in r²SCAN+rVV10. Any faces with which it leaves its phase are passed over, so its faces needn't be those that it has at other thicknesses.", "r²SCAN+rVV10": 1.219, "r²SCAN": 1.042, "PBEsol": 0.936, "LDA": 1.014, "one-shot HSE06": 0.954}, {"member": "3 × (NH3 taken up) on each face", "note": "Some of its molecules are on no cation, and its levels depend on how those are turned, so they aren't compared.", "r²SCAN+rVV10": 0.387, "r²SCAN": 0.341, "PBEsol": 0.257, "LDA": 0.07, "one-shot HSE06": 0.383}], "agreement": {"margin": 0.02, "all methods": {"on_each_member's_sign": {"agree": 2, "disagree": 0}, "on_each_pair's_order": {"agree": 1, "disagree": 0}}, "r²SCAN against r²SCAN+rVV10": {"on_each_member's_sign": {"agree": 2, "disagree": 0}, "on_each_pair's_order": {"agree": 1, "disagree": 0}, "mean_difference": -0.112, "mean_absolute_difference_as_percent_of_the_mean_size": 13.9, "mean_absolute_difference_in_changes_between_members_as_percent_of_their_mean_size": 15.7}, "PBEsol against r²SCAN+rVV10": {"on_each_member's_sign": {"agree": 2, "disagree": 0}, "on_each_pair's_order": {"agree": 1, "disagree": 0}, "mean_difference": -0.207, "mean_absolute_difference_as_percent_of_the_mean_size": 25.7, "mean_absolute_difference_in_changes_between_members_as_percent_of_their_mean_size": 18.4}, "LDA against r²SCAN+rVV10": {"on_each_member's_sign": {"agree": 2, "disagree": 0}, "on_each_pair's_order": {"agree": 1, "disagree": 0}, "mean_difference": -0.261, "mean_absolute_difference_as_percent_of_the_mean_size": 32.5, "mean_absolute_difference_in_changes_between_members_as_percent_of_their_mean_size": 13.5}, "one-shot HSE06 against r²SCAN+rVV10": {"on_each_member's_sign": {"agree": 2, "disagree": 0}, "on_each_pair's_order": {"agree": 1, "disagree": 0}, "mean_difference": -0.135, "mean_absolute_difference_as_percent_of_the_mean_size": 16.7, "mean_absolute_difference_in_changes_between_members_as_percent_of_their_mean_size": 31.4}}}, {"quantity": "the film's energy over the compound's usual crystal, against free NH3 at 0 K, in meV per cation", "methods_and_checks": ["Single points, in VASP unless another code is named, on r²SCAN+rVV10 structures that the learned potential PET-MAD searched, at 0 K with static nuclei. One-shot HSE06 is HSE06's energy and levels on r²SCAN+rVV10's orbitals, without self-consistency. r²SCAN+rVV10's adsorption energies of water, with no vibrations, against 10 heats measured on oxides' powders: 39% off on average (our mark is 25%), and 10 are too large in size; the changes between them are 59% off (mark 50%), and 26 of 33 go the right way. This missed our marks. r²SCAN+rVV10's adsorption energies of water and ammonia, with no vibrations, against 6 from thermal desorption off single faces of TiO2 and MgO: 24% off on average (our mark is 25%), and 5 are too large in size; the changes between them are 40% off (mark 50%), and 6 of 6 go the right way. This met our marks. r²SCAN+rVV10's surface energies with water, against 7 measured on powders: 62% off on average (our mark is 25%), and 0 are too large in size; the changes between them are 92% off (mark 50%), and 13 of 17 go the right way. This missed our marks. A search with twice the effort, from another seed, found a lower form, by over 0.02 J/m², in 3 of 34 films with an ending or moved ions that keep their phase. The largest gain was 0.09 J/m², or 8% of their mean surface energy. The records give the forms so found, but a film with no such start may have missed as much."], "members": [{"member": "1 × (NH3 taken up) on each face", "note": "A film that we count as having left this phase is 0.14 J/m² lower in r²SCAN+rVV10. Any faces with which it leaves its phase are passed over, so its faces needn't be those that it has at other thicknesses.", "r²SCAN+rVV10": 416.7, "r²SCAN": 383.8, "PBEsol": 351.9, "LDA": 350.6, "one-shot HSE06": 375.1}, {"member": "3 × (NH3 taken up) on each face", "note": "Some of its molecules are on no cation, and its levels depend on how those are turned, so they aren't compared.", "r²SCAN+rVV10": 173.9, "r²SCAN": 179.4, "PBEsol": 153.6, "LDA": 75.3, "one-shot HSE06": 208.3}], "agreement": {"margin": 3.0, "all methods": {"on_each_member's_sign": {"agree": 2, "disagree": 0}, "on_each_pair's_order": {"agree": 1, "disagree": 0}}, "r²SCAN against r²SCAN+rVV10": {"on_each_member's_sign": {"agree": 2, "disagree": 0}, "on_each_pair's_order": {"agree": 1, "disagree": 0}, "mean_difference": -13.7, "mean_absolute_difference_as_percent_of_the_mean_size": 6.5, "mean_absolute_difference_in_changes_between_members_as_percent_of_their_mean_size": 15.8}, "PBEsol against r²SCAN+rVV10": {"on_each_member's_sign": {"agree": 2, "disagree": 0}, "on_each_pair's_order": {"agree": 1, "disagree": 0}, "mean_difference": -42.6, "mean_absolute_difference_as_percent_of_the_mean_size": 14.4, "mean_absolute_difference_in_changes_between_members_as_percent_of_their_mean_size": 18.3}, "LDA against r²SCAN+rVV10": {"on_each_member's_sign": {"agree": 2, "disagree": 0}, "on_each_pair's_order": {"agree": 1, "disagree": 0}, "mean_difference": -82.3, "mean_absolute_difference_as_percent_of_the_mean_size": 27.9, "mean_absolute_difference_in_changes_between_members_as_percent_of_their_mean_size": 13.4}, "one-shot HSE06 against r²SCAN+rVV10": {"on_each_member's_sign": {"agree": 2, "disagree": 0}, "on_each_pair's_order": {"agree": 1, "disagree": 0}, "mean_difference": -3.6, "mean_absolute_difference_as_percent_of_the_mean_size": 12.9, "mean_absolute_difference_in_changes_between_members_as_percent_of_their_mean_size": 31.3}}}, {"quantity": "the mean surface energy of its two faces, against free HF and H2O at 0 K, in J/m²", "methods_and_checks": ["Single points, in VASP unless another code is named, on r²SCAN+rVV10 structures that the learned potential PET-MAD searched, at 0 K with static nuclei. One-shot HSE06 is HSE06's energy and levels on r²SCAN+rVV10's orbitals, without self-consistency. It hasn't been checked against measurements. A search with twice the effort, from another seed, found a lower form, by over 0.02 J/m², in 3 of 34 films with an ending or moved ions that keep their phase. The largest gain was 0.09 J/m², or 8% of their mean surface energy. The records give the forms so found, but a film with no such start may have missed as much."], "members": [{"member": "1 × (O replaced by 2 F) on each face", "note": "A film that we count as having left this phase is 0.02 J/m² lower in r²SCAN+rVV10.", "r²SCAN+rVV10": 0.53, "r²SCAN": 0.309, "PBEsol": 0.303, "LDA": 0.441, "one-shot HSE06": 0.24}, {"member": "2 × (O replaced by 2 F) on each face", "note": "A film that we count as having left this phase is 0.08 J/m² lower in r²SCAN+rVV10.", "r²SCAN+rVV10": -0.311, "r²SCAN": -0.503, "PBEsol": -0.409, "LDA": -0.384, "one-shot HSE06": -0.483}, {"member": "3 × (O replaced by 2 F) on each face", "note": "It was cut through a plane of cations, which left at least one face grooved or stepped, with its outer plane only partly filled. Its layers here are equal groups of cations in order of their heights as cut, and one may span two planes. It lies on another cut of the crystal than the one that breaks the fewest bonds, on which it ended higher or left its phase. Like films may lie on either cut, and a difference between them can be mainly due to that.", "r²SCAN+rVV10": -1.066, "r²SCAN": -1.23, "PBEsol": -1.028, "LDA": -1.126, "one-shot HSE06": -1.115}], "agreement": {"margin": 0.02, "all methods": {"on_each_member's_sign": {"agree": 3, "disagree": 0}, "on_each_pair's_order": {"agree": 3, "disagree": 0}}, "r²SCAN against r²SCAN+rVV10": {"on_each_member's_sign": {"agree": 3, "disagree": 0}, "on_each_pair's_order": {"agree": 3, "disagree": 0}, "mean_difference": -0.192, "mean_absolute_difference_as_percent_of_the_mean_size": 30.3, "mean_absolute_difference_in_changes_between_members_as_percent_of_their_mean_size": 3.6}, "PBEsol against r²SCAN+rVV10": {"on_each_member's_sign": {"agree": 3, "disagree": 0}, "on_each_pair's_order": {"agree": 3, "disagree": 0}, "mean_difference": -0.0957, "mean_absolute_difference_as_percent_of_the_mean_size": 19.0, "mean_absolute_difference_in_changes_between_members_as_percent_of_their_mean_size": 16.6}, "LDA against r²SCAN+rVV10": {"on_each_member's_sign": {"agree": 3, "disagree": 0}, "on_each_pair's_order": {"agree": 3, "disagree": 0}, "mean_difference": -0.074, "mean_absolute_difference_as_percent_of_the_mean_size": 11.6, "mean_absolute_difference_in_changes_between_members_as_percent_of_their_mean_size": 1.8}, "one-shot HSE06 against r²SCAN+rVV10": {"on_each_member's_sign": {"agree": 3, "disagree": 0}, "on_each_pair's_order": {"agree": 3, "disagree": 0}, "mean_difference": -0.17, "mean_absolute_difference_as_percent_of_the_mean_size": 26.8, "mean_absolute_difference_in_changes_between_members_as_percent_of_their_mean_size": 15.1}}}, {"quantity": "the film's energy over the compound's usual crystal, against free HF and H2O at 0 K, in meV per cation", "methods_and_checks": ["Single points, in VASP unless another code is named, on r²SCAN+rVV10 structures that the learned potential PET-MAD searched, at 0 K with static nuclei. One-shot HSE06 is HSE06's energy and levels on r²SCAN+rVV10's orbitals, without self-consistency. It hasn't been checked against measurements. A search with twice the effort, from another seed, found a lower form, by over 0.02 J/m², in 3 of 34 films with an ending or moved ions that keep their phase. The largest gain was 0.09 J/m², or 8% of their mean surface energy. The records give the forms so found, but a film with no such start may have missed as much."], "members": [{"member": "1 × (O replaced by 2 F) on each face", "note": "A film that we count as having left this phase is 0.02 J/m² lower in r²SCAN+rVV10.", "r²SCAN+rVV10": 215.6, "r²SCAN": 169.9, "PBEsol": 167.1, "LDA": 183.4, "one-shot HSE06": 166.7}, {"member": "2 × (O replaced by 2 F) on each face", "note": "A film that we count as having left this phase is 0.08 J/m² lower in r²SCAN+rVV10.", "r²SCAN+rVV10": -30.0, "r²SCAN": -66.9, "PBEsol": -40.7, "LDA": -57.2, "one-shot HSE06": -44.5}, {"member": "3 × (O replaced by 2 F) on each face", "note": "It was cut through a plane of cations, which left at least one face grooved or stepped, with its outer plane only partly filled. Its layers here are equal groups of cations in order of their heights as cut, and one may span two planes. It lies on another cut of the crystal than the one that breaks the fewest bonds, on which it ended higher or left its phase. Like films may lie on either cut, and a difference between them can be mainly due to that.", "r²SCAN+rVV10": -250.2, "r²SCAN": -279.2, "PBEsol": -221.3, "LDA": -274.1, "one-shot HSE06": -228.9}], "agreement": {"margin": 3.0, "all methods": {"on_each_member's_sign": {"agree": 3, "disagree": 0}, "on_each_pair's_order": {"agree": 3, "disagree": 0}}, "r²SCAN against r²SCAN+rVV10": {"on_each_member's_sign": {"agree": 3, "disagree": 0}, "on_each_pair's_order": {"agree": 3, "disagree": 0}, "mean_difference": -37.2, "mean_absolute_difference_as_percent_of_the_mean_size": 22.5, "mean_absolute_difference_in_changes_between_members_as_percent_of_their_mean_size": 3.6}, "PBEsol against r²SCAN+rVV10": {"on_each_member's_sign": {"agree": 3, "disagree": 0}, "on_each_pair's_order": {"agree": 3, "disagree": 0}, "mean_difference": -10.1, "mean_absolute_difference_as_percent_of_the_mean_size": 17.8, "mean_absolute_difference_in_changes_between_members_as_percent_of_their_mean_size": 16.6}, "LDA against r²SCAN+rVV10": {"on_each_member's_sign": {"agree": 3, "disagree": 0}, "on_each_pair's_order": {"agree": 3, "disagree": 0}, "mean_difference": -27.8, "mean_absolute_difference_as_percent_of_the_mean_size": 16.8, "mean_absolute_difference_in_changes_between_members_as_percent_of_their_mean_size": 1.8}, "one-shot HSE06 against r²SCAN+rVV10": {"on_each_member's_sign": {"agree": 3, "disagree": 0}, "on_each_pair's_order": {"agree": 3, "disagree": 0}, "mean_difference": -14.0, "mean_absolute_difference_as_percent_of_the_mean_size": 17.1, "mean_absolute_difference_in_changes_between_members_as_percent_of_their_mean_size": 15.1}}}, {"quantity": "the mean surface energy of its two faces, against free NH3 and H2O at 0 K, in J/m²", "methods_and_checks": ["Single points, in VASP unless another code is named, on r²SCAN+rVV10 structures that the learned potential PET-MAD searched, at 0 K with static nuclei. One-shot HSE06 is HSE06's energy and levels on r²SCAN+rVV10's orbitals, without self-consistency. It hasn't been checked against measurements. A search with twice the effort, from another seed, found a lower form, by over 0.02 J/m², in 3 of 34 films with an ending or moved ions that keep their phase. The largest gain was 0.09 J/m², or 8% of their mean surface energy. The records give the forms so found, but a film with no such start may have missed as much."], "members": [{"member": "1 × (O replaced by NH) on each face", "note": "A film that we count as having left this phase is 0.10 J/m² lower in r²SCAN+rVV10.", "r²SCAN+rVV10": 2.199, "r²SCAN": 1.971, "PBEsol": 1.803, "LDA": 2.07, "one-shot HSE06": 1.819, "HSE06": 1.818}, {"member": "3 × (O replaced by NH) on each face", "note": "A film that we count as having left this phase is 0.08 J/m² lower in r²SCAN+rVV10.", "r²SCAN+rVV10": 3.018, "r²SCAN": 2.816, "PBEsol": 2.573, "LDA": 2.838, "one-shot HSE06": 2.601, "HSE06": 2.602}, {"member": "1 × (3 O replaced by 2 N) on each face", "note": "A film that we count as having left this phase is 0.07 J/m² lower in r²SCAN+rVV10.", "r²SCAN+rVV10": 3.73, "r²SCAN": 3.438, "PBEsol": 3.123, "LDA": 3.559, "one-shot HSE06": 3.119, "HSE06": 3.123}], "agreement": {"margin": 0.02, "all methods": {"on_each_member's_sign": {"agree": 3, "disagree": 0}, "on_each_pair's_order": {"agree": 3, "disagree": 0}}, "r²SCAN against r²SCAN+rVV10": {"on_each_member's_sign": {"agree": 3, "disagree": 0}, "on_each_pair's_order": {"agree": 3, "disagree": 0}, "mean_difference": -0.241, "mean_absolute_difference_as_percent_of_the_mean_size": 8.1, "mean_absolute_difference_in_changes_between_members_as_percent_of_their_mean_size": 5.9}, "PBEsol against r²SCAN+rVV10": {"on_each_member's_sign": {"agree": 3, "disagree": 0}, "on_each_pair's_order": {"agree": 3, "disagree": 0}, "mean_difference": -0.483, "mean_absolute_difference_as_percent_of_the_mean_size": 16.2, "mean_absolute_difference_in_changes_between_members_as_percent_of_their_mean_size": 13.8}, "LDA against r²SCAN+rVV10": {"on_each_member's_sign": {"agree": 3, "disagree": 0}, "on_each_pair's_order": {"agree": 3, "disagree": 0}, "mean_difference": -0.16, "mean_absolute_difference_as_percent_of_the_mean_size": 5.4, "mean_absolute_difference_in_changes_between_members_as_percent_of_their_mean_size": 3.3}, "one-shot HSE06 against r²SCAN+rVV10": {"on_each_member's_sign": {"agree": 3, "disagree": 0}, "on_each_pair's_order": {"agree": 3, "disagree": 0}, "mean_difference": -0.469, "mean_absolute_difference_as_percent_of_the_mean_size": 15.7, "mean_absolute_difference_in_changes_between_members_as_percent_of_their_mean_size": 15.1}, "HSE06 against r²SCAN+rVV10": {"on_each_member's_sign": {"agree": 3, "disagree": 0}, "on_each_pair's_order": {"agree": 3, "disagree": 0}, "mean_difference": -0.468, "mean_absolute_difference_as_percent_of_the_mean_size": 15.7, "mean_absolute_difference_in_changes_between_members_as_percent_of_their_mean_size": 14.8}}}, {"quantity": "the film's energy over the compound's usual crystal, against free NH3 and H2O at 0 K, in meV per cation", "methods_and_checks": ["Single points, in VASP unless another code is named, on r²SCAN+rVV10 structures that the learned potential PET-MAD searched, at 0 K with static nuclei. One-shot HSE06 is HSE06's energy and levels on r²SCAN+rVV10's orbitals, without self-consistency. It hasn't been checked against measurements. A search with twice the effort, from another seed, found a lower form, by over 0.02 J/m², in 3 of 34 films with an ending or moved ions that keep their phase. The largest gain was 0.09 J/m², or 8% of their mean surface energy. The records give the forms so found, but a film with no such start may have missed as much."], "members": [{"member": "1 × (O replaced by NH) on each face", "note": "A film that we count as having left this phase is 0.10 J/m² lower in r²SCAN+rVV10.", "r²SCAN+rVV10": 702.6, "r²SCAN": 655.1, "PBEsol": 604.9, "LDA": 658.8, "one-shot HSE06": 627.6, "HSE06": 626.0}, {"member": "3 × (O replaced by NH) on each face", "note": "A film that we count as having left this phase is 0.08 J/m² lower in r²SCAN+rVV10.", "r²SCAN+rVV10": 941.7, "r²SCAN": 901.6, "PBEsol": 829.7, "LDA": 883.1, "one-shot HSE06": 855.8, "HSE06": 854.9}, {"member": "1 × (3 O replaced by 2 N) on each face", "note": "A film that we count as having left this phase is 0.07 J/m² lower in r²SCAN+rVV10.", "r²SCAN+rVV10": 1149.7, "r²SCAN": 1083.4, "PBEsol": 990.4, "LDA": 1093.7, "one-shot HSE06": 1007.1, "HSE06": 1006.9}], "agreement": {"margin": 3.0, "all methods": {"on_each_member's_sign": {"agree": 3, "disagree": 0}, "on_each_pair's_order": {"agree": 3, "disagree": 0}}, "r²SCAN against r²SCAN+rVV10": {"on_each_member's_sign": {"agree": 3, "disagree": 0}, "on_each_pair's_order": {"agree": 3, "disagree": 0}, "mean_difference": -51.3, "mean_absolute_difference_as_percent_of_the_mean_size": 5.5, "mean_absolute_difference_in_changes_between_members_as_percent_of_their_mean_size": 5.9}, "PBEsol against r²SCAN+rVV10": {"on_each_member's_sign": {"agree": 3, "disagree": 0}, "on_each_pair's_order": {"agree": 3, "disagree": 0}, "mean_difference": -123.0, "mean_absolute_difference_as_percent_of_the_mean_size": 13.2, "mean_absolute_difference_in_changes_between_members_as_percent_of_their_mean_size": 13.8}, "LDA against r²SCAN+rVV10": {"on_each_member's_sign": {"agree": 3, "disagree": 0}, "on_each_pair's_order": {"agree": 3, "disagree": 0}, "mean_difference": -52.8, "mean_absolute_difference_as_percent_of_the_mean_size": 5.7, "mean_absolute_difference_in_changes_between_members_as_percent_of_their_mean_size": 3.3}, "one-shot HSE06 against r²SCAN+rVV10": {"on_each_member's_sign": {"agree": 3, "disagree": 0}, "on_each_pair's_order": {"agree": 3, "disagree": 0}, "mean_difference": -101.0, "mean_absolute_difference_as_percent_of_the_mean_size": 10.9, "mean_absolute_difference_in_changes_between_members_as_percent_of_their_mean_size": 15.1}, "HSE06 against r²SCAN+rVV10": {"on_each_member's_sign": {"agree": 3, "disagree": 0}, "on_each_pair's_order": {"agree": 3, "disagree": 0}, "mean_difference": -102.0, "mean_absolute_difference_as_percent_of_the_mean_size": 11.0, "mean_absolute_difference_in_changes_between_members_as_percent_of_their_mean_size": 14.8}}}, {"quantity": "the mean surface energy of its two faces, against free O2 at 0 K, in J/m²", "methods_and_checks": ["Single points, in VASP unless another code is named, on r²SCAN+rVV10 structures that the learned potential PET-MAD searched, at 0 K with static nuclei. One-shot HSE06 is HSE06's energy and levels on r²SCAN+rVV10's orbitals, without self-consistency. It hasn't been checked against measurements. A search with twice the effort, from another seed, found a lower form, by over 0.02 J/m², in 3 of 34 films with an ending or moved ions that keep their phase. The largest gain was 0.09 J/m², or 8% of their mean surface energy. The records give the forms so found, but a film with no such start may have missed as much."], "members": [{"member": "1 × (O added as a peroxide) on each face", "note": "A film that we count as having left this phase is 0.22 J/m² lower in r²SCAN+rVV10. Any faces with which it leaves its phase are passed over, so its faces needn't be those that it has at other thicknesses.", "r²SCAN+rVV10": 1.833, "r²SCAN": 1.645, "PBEsol": 1.456, "LDA": 1.554, "one-shot HSE06": 1.602, "HSE06": 1.595}, {"member": "3 × (O added as a peroxide) on each face", "note": "A film that we count as having left this phase is 0.17 J/m² lower in r²SCAN+rVV10. Any faces with which it leaves its phase are passed over, so its faces needn't be those that it has at other thicknesses.", "r²SCAN+rVV10": 2.318, "r²SCAN": 2.206, "PBEsol": 1.912, "LDA": 1.793, "one-shot HSE06": 2.239}], "agreement": {"margin": 0.02, "all methods": {"on_each_member's_sign": {"agree": 2, "disagree": 0}, "on_each_pair's_order": {"agree": 1, "disagree": 0}}, "r²SCAN against r²SCAN+rVV10": {"on_each_member's_sign": {"agree": 2, "disagree": 0}, "on_each_pair's_order": {"agree": 1, "disagree": 0}, "mean_difference": -0.15, "mean_absolute_difference_as_percent_of_the_mean_size": 7.2, "mean_absolute_difference_in_changes_between_members_as_percent_of_their_mean_size": 15.7}, "PBEsol against r²SCAN+rVV10": {"on_each_member's_sign": {"agree": 2, "disagree": 0}, "on_each_pair's_order": {"agree": 1, "disagree": 0}, "mean_difference": -0.392, "mean_absolute_difference_as_percent_of_the_mean_size": 18.9, "mean_absolute_difference_in_changes_between_members_as_percent_of_their_mean_size": 6.0}, "LDA against r²SCAN+rVV10": {"on_each_member's_sign": {"agree": 2, "disagree": 0}, "on_each_pair's_order": {"agree": 1, "disagree": 0}, "mean_difference": -0.402, "mean_absolute_difference_as_percent_of_the_mean_size": 19.4, "mean_absolute_difference_in_changes_between_members_as_percent_of_their_mean_size": 50.7}, "one-shot HSE06 against r²SCAN+rVV10": {"on_each_member's_sign": {"agree": 2, "disagree": 0}, "on_each_pair's_order": {"agree": 1, "disagree": 0}, "mean_difference": -0.155, "mean_absolute_difference_as_percent_of_the_mean_size": 7.5, "mean_absolute_difference_in_changes_between_members_as_percent_of_their_mean_size": 31.3}}}, {"quantity": "the film's energy over the compound's usual crystal, against free O2 at 0 K, in meV per cation", "methods_and_checks": ["Single points, in VASP unless another code is named, on r²SCAN+rVV10 structures that the learned potential PET-MAD searched, at 0 K with static nuclei. One-shot HSE06 is HSE06's energy and levels on r²SCAN+rVV10's orbitals, without self-consistency. It hasn't been checked against measurements. A search with twice the effort, from another seed, found a lower form, by over 0.02 J/m², in 3 of 34 films with an ending or moved ions that keep their phase. The largest gain was 0.09 J/m², or 8% of their mean surface energy. The records give the forms so found, but a film with no such start may have missed as much."], "members": [{"member": "1 × (O added as a peroxide) on each face", "note": "A film that we count as having left this phase is 0.22 J/m² lower in r²SCAN+rVV10. Any faces with which it leaves its phase are passed over, so its faces needn't be those that it has at other thicknesses.", "r²SCAN+rVV10": 595.8, "r²SCAN": 559.9, "PBEsol": 503.6, "LDA": 508.3, "one-shot HSE06": 564.2, "HSE06": 561.0}, {"member": "3 × (O added as a peroxide) on each face", "note": "A film that we count as having left this phase is 0.17 J/m² lower in r²SCAN+rVV10. Any faces with which it leaves its phase are passed over, so its faces needn't be those that it has at other thicknesses.", "r²SCAN+rVV10": 737.6, "r²SCAN": 723.6, "PBEsol": 636.7, "LDA": 578.2, "one-shot HSE06": 750.2}], "agreement": {"margin": 3.0, "all methods": {"on_each_member's_sign": {"agree": 2, "disagree": 0}, "on_each_pair's_order": {"agree": 1, "disagree": 0}}, "r²SCAN against r²SCAN+rVV10": {"on_each_member's_sign": {"agree": 2, "disagree": 0}, "on_each_pair's_order": {"agree": 1, "disagree": 0}, "mean_difference": -24.9, "mean_absolute_difference_as_percent_of_the_mean_size": 3.7, "mean_absolute_difference_in_changes_between_members_as_percent_of_their_mean_size": 15.4}, "PBEsol against r²SCAN+rVV10": {"on_each_member's_sign": {"agree": 2, "disagree": 0}, "on_each_pair's_order": {"agree": 1, "disagree": 0}, "mean_difference": -96.5, "mean_absolute_difference_as_percent_of_the_mean_size": 14.5, "mean_absolute_difference_in_changes_between_members_as_percent_of_their_mean_size": 6.1}, "LDA against r²SCAN+rVV10": {"on_each_member's_sign": {"agree": 2, "disagree": 0}, "on_each_pair's_order": {"agree": 1, "disagree": 0}, "mean_difference": -123.0, "mean_absolute_difference_as_percent_of_the_mean_size": 18.5, "mean_absolute_difference_in_changes_between_members_as_percent_of_their_mean_size": 50.7}, "one-shot HSE06 against r²SCAN+rVV10": {"on_each_member's_sign": {"agree": 2, "disagree": 0}, "on_each_pair's_order": {"agree": 1, "disagree": 0}, "mean_difference": -9.5, "mean_absolute_difference_as_percent_of_the_mean_size": 3.3, "mean_absolute_difference_in_changes_between_members_as_percent_of_their_mean_size": 31.2}}}]}